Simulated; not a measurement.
{"formula": "HoAl3(BO3)4", "space_group": "R32", "property": "point defect", "of": {"defect": "Mg on Al's site"}, "method": {"name": "r²SCAN supercell at one k-point, searched from several starting structures in PBEsol, corrected for its size, and set against HSE06's band edges", "program": "VASP 6.6.1, with our DFT code for the band edges and the permittivity, and pydefect 0.10.1 for the correction", "known_error": "Twenty-four acceptors' levels were 0.26 eV from measured ones on average, and mostly too deep, and localised holes were up to 0.8 eV too deep; formation energies were 0.5 eV off for Schottky and Frenkel pairs, nearly all in halides, and a like calculation of neutral oxygen vacancies was 0.8 eV off."}, "notes": ["Charges from +1 to −1 were calculated, in a supercell of 120 atoms whose images lie 11.0 Å apart. There, at one mean-value k-point, away from Γ, VASP relaxed ten defect structures with PBEsol, and then, with r²SCAN, the best at each charge that the defect held. A relaxation stops, often at its first step in the second functional, once it is predicted to gain under 4 meV more in the first or 8 meV in the second, and that gain is counted. One that runs out of steps may have up to 50 meV left. The size correction (after Kumagai and Oba) uses a static permittivity of 9.7 to 11.0 by axis.", "Aligned by the mean electrostatic potential, HSE06's valence-band top lies 0.92 eV below r²SCAN's, and its conduction-band bottom 0.28 eV above r²SCAN's, whose gap is 6.32 eV with the supercell's settings. The 4f electrons of Ho are held in the core, so any band edge, level or trapping that they would bring is left out. Unless it is said below, a deep level stays put while those edges move, so its depth changes by that edge's shift.", "The remaining notes are on the crystal's structure and ground state.", "Ho is calculated as trivalent, with its 4f electrons held in the core, so their moment and levels are left out. Its PAW file is pslibrary's, regenerated with an added f projector that was set by agreement with VASP.", "The gap in r²SCAN is usually too narrow, but the 4f levels that are left out, above all Pr's and Tb's, can really lie inside a wide gap, and make the real one narrower still."], "caution": "Some of these results are doubtful; see the notes after them.", "structure": {"cell": {"a": 9.276, "c": 7.208}, "sites": [["Ho", "3a", 0, 0, 0], ["Al", "9d", 0.5556, 0, 0], ["B", "3b", 0, 0, 0.5], ["B", "9e", 0.4433, 0, 0.5], ["O", "9e", 0.5916, 0, 0.5], ["O", "9e", 0.8512, 0, 0.5], ["O", "18f", 0.033, 0.2164, 0.1872]], "relaxed_in": "r²SCAN", "starting_structure": "a measured one from the Crystallography Open Database"}, "values": {"host_band_gap_eV": 7.53, "stable_charges": [0, -1], "further_charges_may_be_stable": true, "transition_levels": [{"charges": "0/-1", "above_valence_band_eV": 1.75, "below_conduction_band_eV": 5.78, "kind": "hole localised at the defect"}], "formation_energy_with_fermi_level_at_valence_band_top_eV": {"0": 1.65, "-1": 3.4}, "formation_energy_with_fermi_level_in_mid_gap_eV": -0.36, "growth_for_these_energies": {"favours_the_defect": "most", "chemical_potentials_from_elements_at_0_K_eV": {"Mg": -5.18, "Al": -6.71}, "in_equilibrium_with": ["O₂ gas at 1000 K and 1 bar", "solid HoBO₃ from the Materials Project", "solid MgAlBO₄ from the Materials Project", "solid HoMgB₅O₁₀ from the Materials Project"]}, "unpaired_electrons": {"0": 1, "-1": 0}, "capture_of_a_carrier": {"charge_before": 0, "captures": "electron", "zero_phonon_line_eV": 5.78, "relaxation_energy_eV": 1.42, "mean_phonon_energy_meV": 101, "huang_rhys_factor": 14.1, "classical_barrier_to_nonradiative_capture_eV": 3.36, "emission_peak_if_radiative_eV": 4.36, "emission_width_at_300_K_eV": 0.91}}, "ground_state": {"method": "r²SCAN", "program": "our DFT code", "energy_above_hull_meV_per_atom": 0, "magnetic_order_without_4f_moments": "none"}, "notes_on_the_results": {"notes": ["At the level (0/−1) the hole is localised on a single O (one with 1 Al, 1 B and 1 Mg neighbours). Its energy is taken from the orbital that it empties, in the distorted cell with that orbital filled, since r²SCAN would spread it out, and moves with the valence-band top from r²SCAN to HSE06. It isn't known whether the defect can turn positive, since no starting structure put a second hole into the first one's distortion.", "At a charge of −1, it has 6 O at 1.98 to 2.04 Å, where Al had 6 O at 1.86 to 1.93 Å. At a charge of 0 the defect has the localised hole. 75% of its orbital is on one O, with 10% on another O nearby. The first O's bond to B, of 1.35 Å, lengthens by 0.05 Å, its bond to Al, of 1.86 Å, lengthens by 0.19 Å, and its bond to Mg, of 2.03 Å, lengthens by 0.15 Å.", "At a charge of 0 the defect can capture an electron from the conduction-band bottom, which frees 5.78 eV. The atoms then move, by 1.7 amu^½ Å in mass-weighted distance, and give 1.42 eV to phonons, so the emission peaks at 4.36 eV. Of that relaxation, 0.42 eV is the correction for the cell's size, mostly for the ions' polarisation beyond it. The motion and its forces are only those within the cell. By the forces that set off that motion, the phonons' mean energy is 101 meV, and so the Huang–Rhys factor is 14. That makes the band 0.89 eV wide at half its height in the cold, and 0.91 eV at 300 K. The two states' parabolas cross 3.4 eV up, which is the classical barrier to capture without light. Any error in HSE06's gap passes into these energies. Stiff modes rule the phonons' mean energy, so the Huang–Rhys factor is a lower bound. The electron is taken from its band's edge, though by this method it first traps itself in this crystal, by 1.22 eV, which would lower the zero-phonon line by as much. In our tests in GaN, this method's emission peaks were 0.15 to 0.9 eV too low.", "At a charge of +1, r²SCAN's own state would be stable. It is left out, since this method can't put a further hole's energy on the same footing as the trapped first one's, so the defect may well turn positive.", "These further numbers aren't settled. A state at a charge of +1 isn't counted, since this method can't put a further, loosely held hole on the same footing as the trapped first one. If it is counted, then by r²SCAN's own states, at +1, 0 and −1, without the trapped one, (+1/0) lies 0.88 eV above the valence-band top.", "By this method a hole also traps itself in the perfect crystal, by 1.00 eV, so no more than the rest of its depth binds it to the defect.", "O₂ is taken as no richer than at 1000 K and 1 bar, and all else is at 0 K. With the Fermi level less than 4.13 eV below the conduction-band bottom its energy is below zero, so it would form until it had pushed the Fermi level back.", "Only the nearest neighbours are listed, so longer bonds may be left out. HSE06 often makes so wide a gap too narrow, by a few tenths of an eV or, in the widest, by over 2 eV, so levels may lie further from one edge or both than is given, and one just inside the true gap may be missed. The edges' error also passes into the formation energies of charged states, and of those with a shallow or localised carrier."]}, "run_times": {"this_property": ["Our DFT code, r²SCAN single point (20 atoms, 4×4×4 k-mesh): 17 s on 4 vCPUs (Intel Xeon).", "Our DFT code, HSE06 single point with band energies (20 atoms, 28 k-points, bands at 4 k-points): 47 s on 16 vCPUs (Intel Xeon).", "Our DFT code, r²SCAN single point with band energies (20 atoms, 100 k-points, bands at 4 k-points): 16 s on 4 vCPUs (Intel Xeon).", "Our DFT code, r²SCAN DFPT Γ-point phonons, permittivity and Born charges with their ground state (20 atoms, 4×4×4 k-mesh): 4.5 min on 16 vCPUs (AMD EPYC).", "pydefect, finite-size charge corrections, 16 runs: 2 to 4 s each on 4 vCPUs, summing to 41 s.", "Its runs, timed or not, include those on the perfect crystal, and any on an element, but not those behind its hull of competing phases."]}}